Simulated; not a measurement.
{"formula": "BiMnSe2Br", "space_group": "Pnma", "property": "magnetic ordering temperature, exchange couplings and magnons", "method": {"name": "r²SCAN linear response, with a classical Monte Carlo", "program": "The DFT code and UppASD 6.0.2"}, "notes": ["These values belong to the calculated collinear order, which may well not be the real one, and another order would have others.", "The spins are turned slightly, with all the electrons free to relax, and the energy is mapped on E = −Σ J e·e over pairs of unit vectors, so a positive J favours parallel spins.", "The model leaves out anisotropy, which can hold a collinear order against a small gain.", "The Curie–Weiss temperature is much rougher than an ordering temperature, and can have the wrong sign where couplings compete.", "A coupling's neighbours are the number of such pairs that an atom of its first site has, on average.", "With the same couplings, quantum spins S would have mean-field and Curie–Weiss temperatures (S + 1)/S times as large as these classical ones.", "The values leave out spin–orbit coupling.", "The remaining notes are on the crystal's structure and ground state.", "Without spin–orbit coupling, the gap in r²SCAN+rVV10 of a compound of Pb, Bi or Po can be far wider than the real one, as it is in PbTe and Bi₂Te₃.", "With spin–orbit coupling a gap in r²SCAN+rVV10 is usually too narrow, so it needn't be nearer the real one than the gap without.", "r²SCAN+rVV10 can choose the wrong magnetic order, or give one to a crystal that really has none."], "caution": "Some of these results are doubtful; see the notes after them.", "values": {"neel_temperature_K": null, "mean_field_temperature_K": null, "curie_weiss_temperature_K": -103, "model_keeps_the_order": false, "magnon_bandwidth_meV": null, "mean_spins_with_what_they_induce_μB": {"Mn": 4.95}, "chief_couplings": [{"pair": "Mn–Mn", "distance_Å": 4.02, "neighbours": 2, "spins": "opposed", "J_meV": -2.0}, {"pair": "Mn–Mn", "distance_Å": 4.94, "neighbours": 2, "spins": "opposed", "J_meV": -6.35}, {"pair": "Mn–Mn", "distance_Å": 8.28, "neighbours": 4, "spins": "half opposed", "J_meV": -0.17}, {"pair": "Mn–Mn", "distance_Å": 8.42, "neighbours": 4, "spins": "half opposed", "J_meV": -0.18}, {"pair": "Mn–Mn", "distance_Å": 9.0, "neighbours": 2, "spins": "half opposed", "J_meV": -2.76}, {"pair": "Mn–Mn", "distance_Å": 10.16, "neighbours": 4, "spins": "half opposed", "J_meV": -1.13}]}, "structure": {"cell": {"a": 9.868, "b": 4.022, "c": 12.853}, "sites": [["Bi", "4c", 0.1968, 0.25, 0.0318], ["Mn", "4c", 0.4943, 0.25, 0.76], ["Se", "4c", 0.2487, 0.25, 0.6792], ["Se", "4c", 0.445, 0.25, 0.3814], ["Br", "4c", 0.067, 0.25, 0.3897]], "relaxed_in": "r²SCAN+rVV10", "starting_structure": "a calculated one from the Open Quantum Materials Database"}, "ground_state": {"method": "r²SCAN+rVV10", "program": "dft", "energy_above_hull_meV_per_atom": 0, "magnetic_order": "antiferromagnetic"}, "notes_on_the_results": {"notes": ["In this calculation it is an insulator.", "All of one atom's couplings add up to: Mn +16.4 meV. In such a sum each counts as positive where it favours this order. The model fades them out between 7 and 14 Å, and each sum is of the faded ones, though the chief couplings are given whole. In the model, parallel spins lie 21 meV per spin above this order, with the structure held.", "Cooled in UppASD, the model ends in a spiral or canted state, 0.68 meV per spin below this order. That gain is 7.7% of the cooled state's energy. In that state the Mn–Mn pairs at 9.00 Å that are parallel in this order have a mean cosine of −0.89, and the Mn–Mn pairs at 10.16 Å that are opposed in this order have a mean cosine of +0.89.", "In a classical Monte Carlo (UppASD) the cooled state orders at 34 K, against 68 K in mean field. Since that state isn't the collinear order that was calculated, neither of its temperatures is given as a value. Couplings from small turns may not hold so far from the calculated order, so they suggest only that turning some spins would lower it.", "The response is on a k-mesh of 24 points, with a smearing of 0.05 eV.", "For Cr, Mn, Fe and Ni, r²SCAN's couplings are usually too strong (judging by Alaei et al., arXiv:2504.15764). Classical spins order too low, which partly hides that in the temperature.", "The remaining notes are on the crystal's structure and ground state.", "The ground state's band edges weren't searched for again with spin–orbit coupling, so its gap with that may be too wide."]}, "run_times": {"this_property": ["r²SCAN single point (40 atoms, 24 k-points, spin-polarised, light settings): 20 s on 16 vCPUs (AMD EPYC).", "r²SCAN single point with exchange couplings (40 atoms, 24 k-points, spin-polarised): 19 min on 16 vCPUs (Intel Xeon).", "UppASD, classical Heisenberg Monte Carlo temperature scan with the model's ground state (8 spins and 360 couplings per cell, supercells of some thousands of spins): 3.2 min on 2 vCPUs (AMD EPYC).", "Together these used 5.3 vCPU-hours."]}}